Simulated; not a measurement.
{"formula": "CaLaON", "space_group": "R3m", "property": "electric field gradients and quadrupole couplings", "method": {"name": "r²SCAN", "program": "dft", "known_error": "In our tests on 74 crystals, 83 quadrupole couplings of various elements lay typically 10% from the measured ones, and within 25% four times in five, though small ones can be far off."}, "notes": ["The gradients are for atoms at rest. Vzz is the tensor's principal value of largest size. A coupling is the size of eQVzz/h, for the isotope's tabulated quadrupole moment Q (Stone, IAEA, INDC(NDS)-0833, 2021).", "The remaining notes are on the crystal's structure and ground state.", "The gap in r²SCAN is typically 20 to 30% too narrow, by our tests."], "structure": {"cell": {"a": 3.627, "c": 17.436}, "sites": [["Ca", "3a", 0, 0, 0], ["La", "3a", 0, 0, 0.4957], ["O", "3a", 0, 0, 0.2551], ["N", "3a", 0, 0, 0.7559]], "relaxed_in": "r²SCAN", "starting_structure": "a calculated one from the Alexandria database"}, "values": {"sites": {"Ca": {"Vzz_1e21_V_per_m2": 0.57, "asymmetry": 0.0, "isotope": "43Ca", "quadrupole_coupling_size_MHz": 0.559, "highest_NQR_line_MHz": 0.12}, "La": {"Vzz_1e21_V_per_m2": 3.36, "asymmetry": 0.0, "isotope": "139La", "quadrupole_coupling_size_MHz": 16.7, "highest_NQR_line_MHz": 3.58}, "O": {"Vzz_1e21_V_per_m2": -0.81, "asymmetry": 0.0, "isotope": "17O", "quadrupole_coupling_size_MHz": 0.502, "highest_NQR_line_MHz": 0.151}, "N": {"Vzz_1e21_V_per_m2": 1.3, "asymmetry": 0.0, "Vzz_axis": "along c", "isotope": "14N", "quadrupole_coupling_size_MHz": 0.644, "highest_NQR_line_MHz": 0.483}}}, "ground_state": {"method": "r²SCAN", "program": "dft", "energy_above_hull_meV_per_atom": 71, "magnetic_order": "none"}, "notes_on_the_results": {"notes": ["By Löwdin's projections, N's p orbital along the axis of Vzz holds 1.38 electrons, and the two across it 1.41 each on average. These counts move charge from anions to cations, so they compare only between sites with like neighbours, and to about 0.03 electron. In our tests an imbalance of under 0.2 electron followed the gradient poorly."]}, "run_times": {"this_property": ["r²SCAN single point with electric field gradients (4 atoms, 700 k-points): 7 s on 4 vCPUs (AMD EPYC).", "r²SCAN single point (4 atoms, 700 k-points): 9 s on 4 vCPUs (AMD EPYC).", "Together these used 64 vCPU-seconds."]}}